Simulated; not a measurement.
{"formula": "ScTa2C3", "space_group": "Immm", "property": "orbital make-up of the electronic states", "method": {"name": "r²SCAN, with Löwdin's projections of the states", "program": "our DFT code", "known_error": "In our tests on 61 crystals, our DFT code and VASP agreed within 0.05 eV on a centre and 1 point on a share nine times in ten, but another choice of orbitals often changes a share by 10 to 60% of itself, and typically moves a centre by 0.1 eV, or by 0.3 for an early metal's d and 0.7 for a metal's p."}, "notes": ["Our DFT code projects the states on free atoms' orbitals, made orthogonal by Löwdin's method, and our own script averages over energy, so counts and shares are approximate.", "A shell's centre is the mean energy of the middle 80% of its filled states, over all its element's atoms, and its marks are the means around their 10% and 90% points. Its count includes its share of the bonds, so a formally empty shell has one too.", "Energies are from the Fermi level, and states are counted down to −17 eV. A shell may have gaps between its marks, so its centre is a mean and needn't be a level. Weight in a distant band can pull a mark far out, and the centre too.", "Densities of states are of both spins, and are converged to about 5%, except beside narrow peaks and in dips. Those at the Fermi level are averaged over about 0.1 eV, so beside a steep edge they take in its tail.", "The rest of the states lies in shells that aren't named, such as most elements' outer s, or in no orbital, as between the atoms. Most metals' empty p shells aren't projected on, so their neighbours' counts and shares take in part of that weight.", "The d shell of Sc is wide enough to take in part of the neighbours' states, so its weight in the filled states and at the Fermi level can be too high.", "These states are calculated without spin–orbit coupling, which would split Ta 5d."], "structure": {"cell": {"a": 3.18, "b": 4.484, "c": 9.579}, "sites": [["Sc", "2a", 0, 0, 0], ["Ta", "4i", 0, 0, 0.335], ["C", "2d", 0.5, 0, 0.5], ["C", "4j", 0.5, 0, 0.1725]], "relaxed_in": "r²SCAN", "starting_structure": "a calculated one from the Alexandria database"}, "values": {"filled_shells": {"Sc 3d": {"electrons_per_atom": 1.9, "centre_eV": null, "lower_mark_eV": null, "upper_mark_eV": -1.5}, "Ta 5d": {"electrons_per_atom": 3.6, "centre_eV": null, "lower_mark_eV": null, "upper_mark_eV": -1.8}, "C 2p": {"electrons_per_atom": 3.4, "centre_eV": -3.86, "lower_mark_eV": -6.0, "upper_mark_eV": -1.7}}, "states_at_the_fermi_level_per_eV_per_atom": 0.23, "mean_states_per_eV_per_atom_in_ranges_from_the_fermi_level": {"−1.5 to 0 eV": 0.16, "−0.3 to 0 eV": 0.21, "0 to 0.3 eV": 0.24, "0 to 1.5 eV": 0.28}, "shares_at_the_fermi_level_percent": {"Ta 5d": 52, "C 2p": 32, "Sc 3d": 12, "the rest": 4}, "states_at_the_fermi_level_per_eV_per_atom_of_its_element": {"Sc 3d": 0.17, "Ta 5d": 0.36, "C 2p": 0.15}}, "ground_state": {"method": "r²SCAN", "program": "our DFT code", "energy_above_hull_meV_per_atom": 0, "magnetic_order": "none"}, "notes_on_the_results": {"notes": ["Part of Sc 3d lies far down, among the s bands, which pull its lower mark down to −10.2 eV, and can pull its centre too, which comes out at −3.86 eV, so neither is given as a value.", "Part of Ta 5d lies far down, among the s bands, which pull its lower mark down to −10.6 eV, and can pull its centre too, which comes out at −4.70 eV, so neither is given as a value.", "Within 1.5 eV of the Fermi level the density of states, per eV and atom and averaged over about 0.1 eV, is highest (0.39) at the upper end of that range. Within 1.5 eV of the Fermi level it is lowest (0.12) at −1.05 eV."]}, "run_times": {"this_property": ["Our DFT code, r²SCAN single point with density of states (6 atoms, 12×12×12 k-mesh, 22×22×22 k-mesh for the density of states): 22 s on 16 vCPUs (AMD EPYC)."]}}